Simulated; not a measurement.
{"material": "amorphous B₁O₁.₀₉N₀.₂₇ on Ge", "family": "amorphous insulators on silicon, germanium and other cubic channels", "design": {"channel": "Ge", "host": "B", "guest": null, "share": 0.2, "nitrogen": 0.2}, "what": "one periodic stack of amorphous B₁O₁.₀₉N₀.₂₇ and Ge(001), with two interfaces", "formula": "B70Ge88N22O88", "method": "A stack is periodic, with two abrupt interfaces on Ge(001), and has no native oxide, interlayer, hydrogen or fixed charge. The insulator has just enough extra anions to take the electrons of the faces' cut bonds. The insulator was melted and quenched between the faces by the learned potential PET-MAD, with every mass set to 25 u, under restraints that keep the channel whole, its back bonds free of anions, the anions apart and the film unpolarised. Then r²SCAN relaxed it for up to about eight steps at one k-point, with the channel's inner planes held, and lined up the two sides by the potentials at their atoms. The insulator's edges are medians over 6 cells of the glass alone, which PET-MAD quenched and r²SCAN relaxed. They are from PBE0 with 1/ε∞ of exact exchange, in one snapshot of PET-MAD's zero-point and 300 K vibrations. The channel's edges are HSE06's at r²SCAN's lattice, with the valence edge raised as spin–orbit coupling raises r²SCAN's. The code is our DFT code, but for the channel's lattice and spin–orbit shift and the glass's ε∞, which are VASP's.", "check_against_measurements": {"summary": "This method failed its check, against internal photoemission from one group on 12 channels and photoemission from seven groups on silicon. Between channels, a change in the insulator's conduction edge over the channel's valence edge was 0.68 eV off (root mean square), where 0.5 was allowed and predicting no change gives 0.70. A change of insulator was 0.69 eV off for electrons, against 0.64, and 0.87 for holes, against 0.92. Without silica, both were about twice as far off as predicting no change. Against internal photoemission, the conduction edges of insulators other than silica lay 0.5 eV too low on silicon, on average, and 0.5 eV too high on germanium. Barriers for holes were 0.7 eV too high on average, and Al₂O₃'s and HfO₂'s on silicon 0.9 to 2.3 eV too high. Nine of the alloy channels weren't compared, SiGe among them. The channel's gap, which the barrier for electrons subtracts, is unchecked, as are the density, the permittivity and the bonds.", "properties": {}}, "caveats": ["The potential feels no long-range field, and it sets where the ions near the interface end up, and so the interface's dipole. Melting eight pairs again in r²SCAN moved their mean barriers by up to 0.7 eV, and the standard errors leave that out.", "A stack has a gap if r²SCAN gives it over 0.3 eV at its one k-point. The others are averaged in, and the mean is unsound if they are the majority.", "By our own rule, a cell is partly crystallised if its cations' strongest Bragg peak is over half a perfect crystal's. Glassy ones have 0.15 to 0.4 of it, and some lie between.", "The hybrid's gaps of these glasses can miss those of real films by about 2 eV either way. Silica's is 9.9 eV against a measured 8.9 (Afanas'ev and Stesmans, 2000)."], "this_stack": {"electron_barrier_ev": null, "hole_barrier_ev": null, "r2scan_gap_at_one_k_point_ev": 0.023}, "mean_of_all_stacks": {"electron_barrier_ev": null, "hole_barrier_ev": null, "percent_with_a_gap": 10.0}, "partly_crystallised": false, "strongest_bragg_peak_of_the_cations": 0.102, "mean_atom_of_the_channel_faces": {"bonds_to_insulator_anions": 1.875, "bonds_to_insulator_cations": 0.0, "bonds_along_the_face": 0.0, "share_with_under_four_bonds": 0.125}, "largest_force_left_ev_angstrom": 0.219, "quench_ps": 14.1, "structure_from_learned_potential": {"lattice_angstrom": [[11.361, 0.0, 0.0], [0.0, 11.361, 0.0], [0.0, 0.0, 34.619]], "sites_fractional": [["Ge", 0.0185, 0.0204, 0.4044], ["Ge", 0.232, 0.2242, 0.4077], ["Ge", 0.0457, 0.5493, 0.4058], ["Ge", 0.2538, 0.748, 0.3989], ["Ge", 0.4485, 0.9583, 0.4104], ["Ge", 0.7083, 0.1852, 0.4222], ["Ge", 0.5234, 0.5265, 0.4125], ["Ge", 0.7396, 0.7307, 0.4019], ["Ge", 0.1319, 0.3802, 0.3702], ["Ge", 0.3729, 0.1167, 0.3676], ["Ge", 0.1272, 0.8813, 0.3638], ["Ge", 0.3863, 0.6193, 0.3652], ["Ge", 0.6337, 0.3606, 0.3789], ["Ge", 0.8694, 0.14, 0.3719], ["Ge", 0.619, 0.8816, 0.3702], ["Ge", 0.887, 0.6262, 0.3646], ["Ge", 0.0003, 0.2554, 0.3294], ["Ge", 0.2519, 0.0021, 0.325], ["Ge", 0.0027, 0.7556, 0.3254], ["Ge", 0.254, 0.4986, 0.3273], ["Ge", 0.504, 0.2525, 0.3315], ["Ge", 0.7528, 0.0056, 0.33], ["Ge", 0.5041, 0.7538, 0.3271], ["Ge", 0.7484, 0.4925, 0.3308], ["Ge", 0.125, 0.125, 0.2871], ["Ge", 0.375, 0.375, 0.2871], ["Ge", 0.125, 0.625, 0.2871], ["Ge", 0.375, 0.875, 0.2871], ["Ge", 0.625, 0.125, 0.2871], ["Ge", 0.875, 0.375, 0.2871], ["Ge", 0.625, 0.625, 0.2871], ["Ge", 0.875, 0.875, 0.2871], ["Ge", 0.0, 0.0, 0.2461], ["Ge", 0.25, 0.25, 0.2461], ["Ge", 0.0, 0.5, 0.2461], ["Ge", 0.25, 0.75, 0.2461], ["Ge", 0.5, 0.0, 0.2461], ["Ge", 0.75, 0.25, 0.2461], ["Ge", 0.5, 0.5, 0.2461], ["Ge", 0.75, 0.75, 0.2461], ["Ge", 0.125, 0.375, 0.2051], ["Ge", 0.375, 0.125, 0.2051], ["Ge", 0.125, 0.875, 0.2051], ["Ge", 0.375, 0.625, 0.2051], ["Ge", 0.625, 0.375, 0.2051], ["Ge", 0.875, 0.125, 0.2051], ["Ge", 0.625, 0.875, 0.2051], ["Ge", 0.875, 0.625, 0.2051], ["Ge", 0.0, 0.25, 0.1641], ["Ge", 0.25, 0.0, 0.1641], ["Ge", 0.0, 0.75, 0.1641], ["Ge", 0.25, 0.5, 0.1641], ["Ge", 0.5, 0.25, 0.1641], ["Ge", 0.75, 0.0, 0.1641], ["Ge", 0.5, 0.75, 0.1641], ["Ge", 0.75, 0.5, 0.1641], ["Ge", 0.125, 0.125, 0.1231], ["Ge", 0.375, 0.375, 0.1231], ["Ge", 0.125, 0.625, 0.1231], ["Ge", 0.375, 0.875, 0.1231], ["Ge", 0.625, 0.125, 0.1231], ["Ge", 0.875, 0.375, 0.1231], ["Ge", 0.625, 0.625, 0.1231], ["Ge", 0.875, 0.875, 0.1231], ["Ge", 0.0002, 0.0021, 0.08], ["Ge", 0.2423, 0.2557, 0.0829], ["Ge", 0.9995, 0.5006, 0.0798], ["Ge", 0.2522, 0.7481, 0.0813], ["Ge", 0.4971, 0.0013, 0.0833], ["Ge", 0.7536, 0.2545, 0.0808], ["Ge", 0.5073, 0.4963, 0.0823], ["Ge", 0.7482, 0.7524, 0.0821], ["Ge", 0.1262, 0.3741, 0.0362], ["Ge", 0.3787, 0.1381, 0.0465], ["Ge", 0.1375, 0.883, 0.0406], ["Ge", 0.3756, 0.6129, 0.0421], ["Ge", 0.6466, 0.393, 0.0395], ["Ge", 0.8812, 0.1368, 0.0373], ["Ge", 0.6313, 0.8914, 0.0423], ["Ge", 0.8602, 0.6174, 0.0411], ["Ge", 0.0197, 0.2404, 0.9897], ["Ge", 0.2431, 0.0418, 0.0021], ["Ge", 0.9943, 0.7524, 0.0104], ["Ge", 0.3036, 0.4433, 0.9997], ["Ge", 0.5207, 0.2501, 0.0083], ["Ge", 0.712, 0.0558, 0.9998], ["Ge", 0.509, 0.7474, 0.0085], ["Ge", 0.7951, 0.476, 0.9882], ["O", 0.5184, 0.2536, 0.5886], ["O", 0.8101, 0.1273, 0.9079], ["B", 0.6256, 0.1975, 0.7385], ["O", 0.3709, 0.5102, 0.7409], ["N", 0.1382, 0.1336, 0.975], ["B", 0.4932, 0.1602, 0.6862], ["O", 0.9627, 0.5163, 0.4476], ["O", 0.9522, 0.5805, 0.5276], ["N", 0.4402, 0.8, 0.9598], ["B", 0.2101, 0.8521, 0.8443], ["O", 0.7259, 0.9366, 0.8891], ["N", 0.3532, 0.8396, 0.4299], ["O", 0.872, 0.0856, 0.6811], ["B", 0.2755, 0.9577, 0.5975], ["B", 0.228, 0.9219, 0.5268], ["O", 0.7935, 0.8401, 0.582], ["B", 0.3242, 0.5128, 0.9231], ["B", 0.6085, 0.7963, 0.504], ["O", 0.6472, 0.3743, 0.8259], ["O", 0.5511, 0.0933, 0.513], ["B", 0.8047, 0.8478, 0.5421], ["O", 0.3688, 0.8831, 0.7326], ["O", 0.8447, 0.7686, 0.6836], ["O", 0.8035, 0.7815, 0.4472], ["B", 0.5405, 0.8239, 0.9304], ["B", 0.22, 0.0493, 0.8744], ["B", 0.9613, 0.0057, 0.677], ["B", 0.565, 0.2117, 0.6215], ["B", 0.0194, 0.6678, 0.6291], ["B", 0.7729, 0.18, 0.6077], ["O", 0.4809, 0.4895, 0.8393], ["B", 0.9181, 0.157, 0.9232], ["O", 0.8317, 0.8061, 0.801], ["B", 0.7452, 0.8084, 0.8985], ["O", 0.1775, 0.1498, 0.7412], ["O", 0.3844, 0.8601, 0.6646], ["N", 0.6393, 0.7563, 0.9241], ["B", 0.2427, 0.4482, 0.6236], ["B", 0.4054, 0.622, 0.7289], ["N", 0.8891, 0.4682, 0.5738], ["B", 0.0864, 0.8801, 0.6328], ["O", 0.3073, 0.5978, 0.8381], ["O", 0.0134, 0.4618, 0.9152], ["O", 0.5108, 0.2331, 0.6559], ["O", 0.6465, 0.6207, 0.4192], ["B", 0.482, 0.1929, 0.5155], ["N", 0.1525, 0.943, 0.8666], ["O", 0.2362, 0.7368, 0.9592], ["B", 0.6007, 0.8466, 0.7789], ["O", 0.6463, 0.8011, 0.7451], ["B", 0.7328, 0.4795, 0.9084], ["O", 0.9084, 0.8814, 0.5266], ["O", 0.848, 0.8009, 0.9255], ["B", 0.2762, 0.2115, 0.4872], ["B", 0.896, 0.4688, 0.5316], ["N", 0.886, 0.3922, 0.5], ["O", 0.0032, 0.0706, 0.9245], ["N", 0.3493, 0.4673, 0.6116], ["B", 0.0424, 0.9918, 0.8506], ["N", 0.5998, 0.1439, 0.9801], ["B", 0.1905, 0.6283, 0.8431], ["O", 0.7166, 0.8179, 0.5183], ["N", 0.0475, 0.3367, 0.8292], ["O", 0.8607, 0.0453, 0.7483], ["O", 0.3028, 0.2595, 0.4518], ["B", 0.5249, 0.3401, 0.5612], ["O", 0.8184, 0.3961, 0.903], ["B", 0.3716, 0.8143, 0.7005], ["O", 0.953, 0.1916, 0.4934], ["B", 0.7047, 0.7801, 0.5986], ["B", 0.5916, 0.671, 0.6161], ["N", 0.3419, 0.0411, 0.7798], ["O", 0.3865, 0.618, 0.9289], ["O", 0.5719, 0.6848, 0.4954], ["O", 0.7853, 0.2942, 0.5955], ["O", 0.5001, 0.9367, 0.9202], ["O", 0.4159, 0.3446, 0.9838], ["O", 0.0144, 0.0036, 0.571], ["O", 0.2053, 0.1104, 0.9082], ["O", 0.547, 0.4123, 0.7661], ["O", 0.1233, 0.1227, 0.4233], ["O", 0.1502, 0.6536, 0.4237], ["O", 0.3523, 0.6959, 0.704], ["N", 0.0386, 0.1106, 0.8415], ["O", 0.007, 0.9511, 0.7093], ["B", 0.4146, 0.9516, 0.7605], ["B", 0.3251, 0.0046, 0.8198], ["O", 0.2857, 0.9642, 0.5585], ["O", 0.2927, 0.9088, 0.4936], ["B", 0.8603, 0.2702, 0.4886], ["O", 0.1122, 0.8944, 0.5234], ["O", 0.6807, 0.6483, 0.7008], ["O", 0.0564, 0.77, 0.6456], ["O", 0.7738, 0.9766, 0.9539], ["N", 0.7316, 0.5517, 0.9428], ["B", 0.4662, 0.6476, 0.4804], ["B", 0.3481, 0.7134, 0.9483], ["O", 0.3629, 0.18, 0.5117], ["B", 0.9555, 0.5781, 0.5678], ["O", 0.3655, 0.713, 0.4873], ["O", 0.995, 0.9099, 0.7759], ["B", 0.4609, 0.4998, 0.6021], ["B", 0.0081, 0.5853, 0.7606], ["O", 0.6101, 0.6496, 0.9863], ["B", 0.6134, 0.3427, 0.7894], ["O", 0.5146, 0.1962, 0.7235], ["B", 0.9151, 0.7169, 0.7082], ["O", 0.0074, 0.663, 0.5892], ["B", 0.744, 0.7862, 0.8278], ["N", 0.1337, 0.4312, 0.6341], ["O", 0.9045, 0.8665, 0.9897], ["B", 0.4873, 0.5062, 0.7547], ["B", 0.7648, 0.0172, 0.9133], ["O", 0.2541, 0.4716, 0.9519], ["O", 0.6383, 0.4891, 0.8838], ["O", 0.3355, 0.0001, 0.962], ["O", 0.3134, 0.884, 0.8257], ["B", 0.8161, 0.098, 0.7159], ["N", 0.1028, 0.5369, 0.853], ["O", 0.9534, 0.9125, 0.8431], ["B", 0.8671, 0.3805, 0.6032], ["B", 0.8846, 0.8619, 0.4476], ["B", 0.118, 0.1028, 0.9345], ["N", 0.9501, 0.2697, 0.9407], ["N", 0.9719, 0.6612, 0.7337], ["O", 0.7646, 0.2458, 0.4673], ["B", 0.9564, 0.9706, 0.7449], ["B", 0.0599, 0.4555, 0.8219], ["O", 0.5256, 0.4555, 0.5708], ["O", 0.5221, 0.9372, 0.7768], ["B", 0.9273, 0.3801, 0.9196], ["B", 0.3978, 0.9773, 0.6551], ["O", 0.1903, 0.8914, 0.6144], ["O", 0.9862, 0.5761, 0.6514], ["B", 0.1355, 0.6754, 0.947], ["O", 0.5232, 0.582, 0.6251], ["O", 0.1605, 0.7435, 0.8396], ["N", 0.5218, 0.6275, 0.7472], ["O", 0.043, 0.6656, 0.9708], ["O", 0.6516, 0.2389, 0.7746], ["N", 0.037, 0.5126, 0.7867], ["O", 0.3591, 0.014, 0.6198], ["B", 0.0627, 0.2379, 0.4866], ["B", 0.0758, 0.5389, 0.8927], ["B", 0.0419, 0.2234, 0.8342], ["O", 0.8613, 0.1018, 0.6025], ["B", 0.9265, 0.8768, 0.8072], ["O", 0.6316, 0.8083, 0.8147], ["B", 0.011, 0.9272, 0.5411], ["O", 0.5403, 0.8894, 0.4921], ["B", 0.8474, 0.8722, 0.9557], ["B", 0.6583, 0.6532, 0.9494], ["O", 0.1359, 0.6312, 0.9111], ["B", 0.5902, 0.4495, 0.8503], ["O", 0.9241, 0.3818, 0.6376], ["B", 0.9554, 0.0306, 0.6045], ["O", 0.339, 0.4582, 0.889], ["B", 0.9761, 0.4234, 0.4711], ["O", 0.7128, 0.1565, 0.715], ["B", 0.2544, 0.1014, 0.7599], ["B", 0.3759, 0.5158, 0.8556], ["O", 0.3073, 0.0828, 0.8491], ["O", 0.163, 0.1872, 0.4995], ["O", 0.4515, 0.0482, 0.6813], ["N", 0.9629, 0.9429, 0.4448], ["B", 0.6203, 0.6907, 0.7321], ["N", 0.6889, 0.7298, 0.6368], ["O", 0.4582, 0.5463, 0.4588], ["O", 0.0688, 0.3458, 0.4669], ["O", 0.4888, 0.0444, 0.4511], ["B", 0.415, 0.9274, 0.9488], ["B", 0.3392, 0.8212, 0.4722], ["O", 0.6658, 0.1433, 0.6208], ["B", 0.0195, 0.4591, 0.6417], ["O", 0.6035, 0.7341, 0.581], ["B", 0.5274, 0.0076, 0.4865], ["B", 0.7373, 0.7154, 0.6737], ["N", 0.0045, 0.9787, 0.6391], ["O", 0.5275, 0.3017, 0.5236], ["O", 0.7645, 0.7461, 0.8638]]}, "structure_after_r2scan": {"lattice_angstrom": [[11.361, 0.0, 0.0], [0.0, 11.361, 0.0], [0.0, 0.0, 34.619]], "sites_fractional": [["Ge", 0.0153, 0.0178, 0.4072], ["Ge", 0.2316, 0.2224, 0.4098], ["Ge", 0.0441, 0.5486, 0.408], ["Ge", 0.2516, 0.7487, 0.4006], ["Ge", 0.448, 0.9577, 0.4125], ["Ge", 0.6972, 0.1717, 0.4238], ["Ge", 0.5265, 0.5237, 0.4111], ["Ge", 0.7397, 0.733, 0.4018], ["Ge", 0.1316, 0.3798, 0.3722], ["Ge", 0.3735, 0.1171, 0.3692], ["Ge", 0.1244, 0.8819, 0.3645], ["Ge", 0.3838, 0.6197, 0.3653], ["Ge", 0.6407, 0.3578, 0.3777], ["Ge", 0.8673, 0.1398, 0.3727], ["Ge", 0.6178, 0.8832, 0.3709], ["Ge", 0.8871, 0.6253, 0.3655], ["Ge", 1.0, 0.2537, 0.3306], ["Ge", 0.2519, 0.0025, 0.3262], ["Ge", 0.0019, 0.7546, 0.3259], ["Ge", 0.2522, 0.4971, 0.3279], ["Ge", 0.5047, 0.2521, 0.3315], ["Ge", 0.7527, 0.006, 0.3301], ["Ge", 0.5042, 0.7537, 0.3278], ["Ge", 0.7485, 0.4934, 0.3308], ["Ge", 0.125, 0.125, 0.2871], ["Ge", 0.375, 0.375, 0.2871], ["Ge", 0.125, 0.625, 0.2871], ["Ge", 0.375, 0.875, 0.2871], ["Ge", 0.625, 0.125, 0.2871], ["Ge", 0.875, 0.375, 0.2871], ["Ge", 0.625, 0.625, 0.2871], ["Ge", 0.875, 0.875, 0.2871], ["Ge", 0.0, 0.0, 0.2461], ["Ge", 0.25, 0.25, 0.2461], ["Ge", 0.0, 0.5, 0.2461], ["Ge", 0.25, 0.75, 0.2461], ["Ge", 0.5, 0.0, 0.2461], ["Ge", 0.75, 0.25, 0.2461], ["Ge", 0.5, 0.5, 0.2461], ["Ge", 0.75, 0.75, 0.2461], ["Ge", 0.125, 0.375, 0.2051], ["Ge", 0.375, 0.125, 0.2051], ["Ge", 0.125, 0.875, 0.2051], ["Ge", 0.375, 0.625, 0.2051], ["Ge", 0.625, 0.375, 0.2051], ["Ge", 0.875, 0.125, 0.2051], ["Ge", 0.625, 0.875, 0.2051], ["Ge", 0.875, 0.625, 0.2051], ["Ge", 0.0, 0.25, 0.1641], ["Ge", 0.25, 0.0, 0.1641], ["Ge", 0.0, 0.75, 0.1641], ["Ge", 0.25, 0.5, 0.1641], ["Ge", 0.5, 0.25, 0.1641], ["Ge", 0.75, 0.0, 0.1641], ["Ge", 0.5, 0.75, 0.1641], ["Ge", 0.75, 0.5, 0.1641], ["Ge", 0.125, 0.125, 0.1231], ["Ge", 0.375, 0.375, 0.1231], ["Ge", 0.125, 0.625, 0.1231], ["Ge", 0.375, 0.875, 0.1231], ["Ge", 0.625, 0.125, 0.1231], ["Ge", 0.875, 0.375, 0.1231], ["Ge", 0.625, 0.625, 0.1231], ["Ge", 0.875, 0.875, 0.1231], ["Ge", 0.0002, 0.0013, 0.0803], ["Ge", 0.2411, 0.2547, 0.0834], ["Ge", 0.9977, 0.4997, 0.0802], ["Ge", 0.2511, 0.748, 0.082], ["Ge", 0.4955, 0.0012, 0.0838], ["Ge", 0.7535, 0.253, 0.0814], ["Ge", 0.5047, 0.4986, 0.0828], ["Ge", 0.7469, 0.7517, 0.0821], ["Ge", 0.1207, 0.3687, 0.0364], ["Ge", 0.3739, 0.1349, 0.0465], ["Ge", 0.1373, 0.881, 0.0405], ["Ge", 0.3702, 0.6117, 0.0421], ["Ge", 0.641, 0.3886, 0.0408], ["Ge", 0.8757, 0.1308, 0.0377], ["Ge", 0.6257, 0.8885, 0.0422], ["Ge", 0.8562, 0.6124, 0.0408], ["Ge", 0.0128, 0.2309, 0.9908], ["Ge", 0.2402, 0.0382, 0.0015], ["Ge", 0.991, 0.7516, 0.013], ["Ge", 0.2969, 0.4406, 0.0014], ["Ge", 0.5148, 0.2477, 0.0094], ["Ge", 0.7031, 0.0531, 0.0016], ["Ge", 0.5028, 0.7445, 0.0095], ["Ge", 0.782, 0.4698, 0.9894], ["O", 0.5092, 0.2421, 0.6079], ["O", 0.7889, 0.1158, 0.9115], ["B", 0.6257, 0.1508, 0.7454], ["O", 0.3099, 0.4523, 0.7498], ["N", 0.1265, 0.1209, 0.9748], ["B", 0.4844, 0.0792, 0.6963], ["O", 0.963, 0.5161, 0.4501], ["O", 0.9048, 0.5717, 0.5262], ["N", 0.432, 0.7962, 0.9606], ["B", 0.174, 0.8231, 0.8454], ["O", 0.7304, 0.9156, 0.8916], ["N", 0.3484, 0.8411, 0.4316], ["O", 0.8689, 0.0519, 0.6839], ["B", 0.2556, 0.9126, 0.6021], ["B", 0.2307, 0.8972, 0.5307], ["O", 0.7863, 0.8064, 0.5843], ["B", 0.3137, 0.5093, 0.9251], ["B", 0.6096, 0.7806, 0.5043], ["O", 0.6176, 0.3538, 0.8277], ["O", 0.5363, 0.0638, 0.5197], ["B", 0.8044, 0.8179, 0.5447], ["O", 0.3701, 0.8016, 0.7428], ["O", 0.8038, 0.6962, 0.6862], ["O", 0.8025, 0.7801, 0.4477], ["B", 0.5355, 0.8164, 0.9316], ["B", 0.1888, 0.0201, 0.8732], ["B", 0.9519, 0.9672, 0.6766], ["B", 0.5634, 0.1631, 0.6308], ["B", 0.9932, 0.6313, 0.6282], ["B", 0.7653, 0.1493, 0.6057], ["O", 0.4631, 0.487, 0.8405], ["B", 0.8969, 0.1455, 0.9265], ["O", 0.8292, 0.7237, 0.8055], ["B", 0.7445, 0.789, 0.9037], ["O", 0.2318, 0.1256, 0.7409], ["O", 0.3025, 0.8145, 0.6775], ["N", 0.6305, 0.744, 0.9257], ["B", 0.2212, 0.414, 0.6222], ["B", 0.3477, 0.5582, 0.7338], ["N", 0.8585, 0.4412, 0.5696], ["B", 0.0645, 0.8383, 0.6321], ["O", 0.2797, 0.5814, 0.838], ["O", 0.9936, 0.4557, 0.922], ["O", 0.515, 0.1456, 0.666], ["O", 0.6386, 0.6293, 0.4181], ["B", 0.475, 0.1677, 0.5245], ["N", 0.1123, 0.9233, 0.8615], ["O", 0.2259, 0.7385, 0.9578], ["B", 0.5862, 0.7591, 0.7896], ["O", 0.6196, 0.7103, 0.755], ["B", 0.7165, 0.4661, 0.909], ["O", 0.9125, 0.8423, 0.5303], ["O", 0.8387, 0.7853, 0.9338], ["B", 0.2741, 0.2048, 0.4898], ["B", 0.8627, 0.4541, 0.5276], ["N", 0.8689, 0.3785, 0.4952], ["O", 0.9798, 0.0569, 0.9283], ["N", 0.3279, 0.4393, 0.6118], ["B", 0.0007, 0.9664, 0.8463], ["N", 0.5942, 0.1426, 0.9805], ["B", 0.1623, 0.6045, 0.8442], ["O", 0.7152, 0.8049, 0.5197], ["N", 0.9925, 0.3168, 0.8446], ["O", 0.8438, 0.9756, 0.7474], ["O", 0.3037, 0.2507, 0.4542], ["B", 0.5216, 0.3117, 0.5761], ["O", 0.8032, 0.384, 0.9045], ["B", 0.3185, 0.7541, 0.7112], ["O", 0.9508, 0.1815, 0.4933], ["B", 0.6855, 0.7626, 0.5992], ["B", 0.5521, 0.6739, 0.6125], ["N", 0.3437, 0.9773, 0.7848], ["O", 0.3772, 0.6132, 0.9313], ["O", 0.5728, 0.6683, 0.4967], ["O", 0.7622, 0.2609, 0.59], ["O", 0.5016, 0.9315, 0.9219], ["O", 0.4104, 0.3448, 0.9855], ["O", 0.0097, 0.9821, 0.5703], ["O", 0.1787, 0.0787, 0.9074], ["O", 0.4822, 0.3462, 0.7739], ["O", 0.1222, 0.1202, 0.424], ["O", 0.1489, 0.654, 0.4249], ["O", 0.2864, 0.6381, 0.7129], ["N", 0.9824, 0.088, 0.844], ["O", 0.9957, 0.9003, 0.7067], ["B", 0.4096, 0.8752, 0.7701], ["B", 0.3101, 0.9585, 0.8244], ["O", 0.2834, 0.9331, 0.5643], ["O", 0.3005, 0.8925, 0.4983], ["B", 0.8532, 0.2523, 0.488], ["O", 0.1159, 0.8675, 0.5254], ["O", 0.6129, 0.6111, 0.6957], ["O", 0.0257, 0.7323, 0.6457], ["O", 0.7586, 0.9649, 0.9571], ["N", 0.7131, 0.5365, 0.9441], ["B", 0.4697, 0.6328, 0.4796], ["B", 0.3389, 0.711, 0.9492], ["O", 0.3589, 0.1734, 0.515], ["B", 0.9183, 0.555, 0.5659], ["O", 0.3688, 0.6987, 0.4842], ["O", 0.9738, 0.827, 0.7698], ["B", 0.4366, 0.4878, 0.6035], ["B", 0.9725, 0.5171, 0.7636], ["O", 0.6042, 0.644, 0.9887], ["B", 0.5779, 0.306, 0.7936], ["O", 0.5193, 0.1083, 0.7331], ["B", 0.8693, 0.6347, 0.7096], ["O", 0.9783, 0.6308, 0.5885], ["B", 0.7472, 0.7215, 0.8352], ["N", 0.1123, 0.3894, 0.6314], ["O", 0.8976, 0.868, 0.9948], ["B", 0.4299, 0.4416, 0.7592], ["B", 0.7536, 0.0014, 0.916], ["O", 0.2444, 0.4675, 0.9541], ["O", 0.6247, 0.4783, 0.8834], ["O", 0.3359, 0.0013, 0.9617], ["O", 0.2903, 0.842, 0.8351], ["B", 0.8121, 0.0537, 0.7188], ["N", 0.081, 0.5125, 0.858], ["O", 0.9194, 0.8887, 0.8329], ["B", 0.8426, 0.3483, 0.5973], ["B", 0.8844, 0.8594, 0.4497], ["B", 0.0969, 0.0831, 0.9357], ["N", 0.9333, 0.2582, 0.943], ["N", 0.9305, 0.5749, 0.7332], ["O", 0.7551, 0.2106, 0.4704], ["B", 0.9392, 0.9018, 0.7417], ["B", 0.0292, 0.4281, 0.8314], ["O", 0.5198, 0.4315, 0.5808], ["O", 0.5093, 0.8517, 0.7903], ["B", 0.9103, 0.3688, 0.9222], ["B", 0.3477, 0.9218, 0.6668], ["O", 0.1647, 0.8398, 0.611], ["O", 0.9675, 0.5343, 0.6494], ["B", 0.1256, 0.6723, 0.9481], ["O", 0.4654, 0.5981, 0.618], ["O", 0.1208, 0.7168, 0.8396], ["N", 0.4723, 0.5542, 0.7449], ["O", 0.0362, 0.6644, 0.973], ["O", 0.6389, 0.2133, 0.7788], ["N", 0.0133, 0.4619, 0.7929], ["O", 0.3276, 0.961, 0.6299], ["B", 0.0589, 0.2317, 0.487], ["B", 0.0581, 0.5255, 0.898], ["B", 0.9868, 0.2018, 0.8417], ["O", 0.865, 0.0858, 0.6034], ["B", 0.9097, 0.8118, 0.8035], ["O", 0.631, 0.7257, 0.8243], ["B", 0.0128, 0.8974, 0.543], ["O", 0.5442, 0.8719, 0.4893], ["B", 0.8363, 0.8651, 0.9615], ["B", 0.6461, 0.6415, 0.9511], ["O", 0.1228, 0.6201, 0.9132], ["B", 0.5695, 0.4381, 0.8511], ["O", 0.9033, 0.3441, 0.6312], ["B", 0.9525, 0.006, 0.6044], ["O", 0.3252, 0.455, 0.8909], ["B", 0.9667, 0.4147, 0.4702], ["O", 0.7225, 0.1296, 0.7233], ["B", 0.2868, 0.0593, 0.7617], ["B", 0.3568, 0.5083, 0.8564], ["O", 0.2831, 0.0468, 0.8498], ["O", 0.1595, 0.1854, 0.5012], ["O", 0.4154, 0.981, 0.6928], ["N", 0.9633, 0.941, 0.4481], ["B", 0.5707, 0.6241, 0.7328], ["N", 0.6546, 0.708, 0.6359], ["O", 0.4646, 0.5305, 0.4581], ["O", 0.0608, 0.3384, 0.4666], ["O", 0.489, 0.0386, 0.4545], ["B", 0.4137, 0.9252, 0.9495], ["B", 0.3424, 0.8114, 0.4734], ["O", 0.6653, 0.1033, 0.6216], ["B", 0.9965, 0.4201, 0.6377], ["O", 0.5788, 0.742, 0.5797], ["B", 0.5235, 0.9904, 0.489], ["B", 0.6896, 0.6719, 0.6731], ["N", 0.9936, 0.9446, 0.6384], ["O", 0.5288, 0.2631, 0.5403], ["O", 0.7795, 0.7167, 0.8724]]}, "definitions": "The barrier for holes is the channel's valence edge less the insulator's, and that for electrons is the insulator's conduction edge less the channel's. By our own rule, the glass's valence edge passes over one filled level for every 20 anions, which in oxides usually puts it 0.2 to 0.7 eV under the highest, and with nitrogen can put it further. Its conduction edge passes over up to as many empty levels that are spread over fewer than ten atoms.", "notes_on_the_results": {"why_null": "Most of this design's stacks have no gap, so charge can cross their interfaces and pin the line-up. The mean barriers are left null, as are those of each stack with no gap."}, "run_times": ["r²SCAN and HSE06 on the channel's crystal in our DFT code (8 atoms): 44 s on 16 vCPUs (Intel Xeon).", "melt, quench and vibrations of the glass with PET-MAD, 6 runs (137 atoms): 1,628 to 3,449 s each on 4 vCPUs (AMD EPYC, Intel Xeon).", "r²SCAN relaxation of the glass in our DFT code, 6 runs (137 atoms): 357 to 791 s each on 16 vCPUs (AMD EPYC, Intel Xeon).", "levels of the glass in our DFT code, once with HSE06 and twice with dielectric-dependent PBE0, 6 runs (137 atoms): 206 to 301 s each on 16 vCPUs (AMD EPYC).", "melt and quench of the insulator on the channel with PET-MAD, 10 runs (268 atoms): 1,277 to 1,952 s each on 16 vCPUs (AMD EPYC).", "r²SCAN relaxation of the stack in our DFT code, 10 runs (268 atoms): 380 to 915 s each on 16 vCPUs (AMD EPYC, Intel Xeon)."]}